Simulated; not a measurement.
{"formula": "CaLa3Ir", "space_group": "P-1", "property": "plasma frequency and Fermi velocity", "method": {"name": "r²SCAN", "program": "The DFT code and BoltzTraP2 26.3.1", "known_error": "In our tests on 28 metals, its plasma frequencies missed the measured ones by 13% in the median and were mostly too high, most of all in the magnets Fe and FeSn, at 1.7 and 2.6 times the measured."}, "notes": ["BoltzTraP2 interpolated the bands from 2466 irreducible k-points. The sums over the Fermi surface are at 300 K, without spin–orbit coupling. The plasma frequency is Drude's, unscreened. All electrons are taken to have one mean free path λ, which isn't calculated. Correlations that make electrons heavier are left out.", "These are the figures of the magnetic order that is given, and can change much with that order.", "The remaining notes are on the crystal's structure and ground state.", "r²SCAN can give a metal moments that are too large, or that the real one lacks, and can choose the wrong order."], "values": {"plasma_frequency_eV": 1.92, "rms_fermi_velocity_1e5_m_per_s": 2.24, "resistivity_times_mean_free_path_1e-16_ohm_m2": 32.2, "lowest_plasma_frequency_eV": 1.71, "highest_plasma_frequency_eV": 2.13, "resistivity_times_mean_free_path_along_best_axis_1e-16_ohm_m2": 27.6, "resistivity_times_mean_free_path_along_worst_axis_1e-16_ohm_m2": 39.7, "spin_polarisation_of_current_percent": -16}, "structure": {"cell": {"a": 6.979, "b": 7.091, "c": 7.998, "alpha": 87.14, "beta": 70.24, "gamma": 79.06}, "sites": [["Ca", "2i", 0.251, 0.1185, 0.179], ["La", "2i", 0.2448, 0.6154, 0.9621], ["La", "2i", 0.2525, 0.6231, 0.4499], ["La", "2i", 0.2617, 0.1139, 0.6834], ["Ir", "2i", 0.5022, 0.2585, 0.3545]], "relaxed_in": "r²SCAN", "starting_structure": "a calculated one from the Open Quantum Materials Database"}, "ground_state": {"method": "r²SCAN", "program": "dft", "energy_above_hull_meV_per_atom": 32, "magnetic_order": "ferromagnetic"}, "notes_on_the_results": {"notes": ["The plasma frequency is 2.13 eV at 8° from [10−1], 1.91 at 6° from the normal to the ac plane and 1.71 at 4° from [101], with a root mean square of 1.92.", "The resistivity times λ is 27.6 × 10⁻¹⁶ Ω m² at 13° from [10−1], 31.6 at 13° from the normal to the ac plane and 39.7 at 7° from [101], with a harmonic mean of 32.2.", "The mean plasma frequency is 1.25 eV for the majority spin and 1.46 eV for the minority spin, which add in squares. In these sums the two spins have 0.48 and 0.55 states per eV and atom, with root-mean-square velocities of 2.13 and 2.34 × 10⁵ m/s. With one relaxation time, the current's spin polarisation is 16%, in favour of the minority spin."]}, "run_times": {"this_property": ["r²SCAN single point with band energies, 11 runs (10 atoms, 280 k-points, spin-polarised): from 2.6 min (bands at 617 k-points) to 9.2 min (bands at 616 k-points) on 16 vCPUs, summing to 56 min.", "BoltzTraP2, band interpolation and Boltzmann transport, 4 runs (10 atoms): from 4 s (16 bands, 122 irreducible k-points) to 42 s (17 bands, 2,466 irreducible k-points) on 4 vCPUs (AMD EPYC), summing to 59 s.", "Together these used 15 vCPU-hours."]}}